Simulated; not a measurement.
{"formula": "Ir3Si", "space_group": "I4/mcm", "property": "dilute substitutional solute", "of": {"solute": "Sr"}, "method": {"name": "r²SCAN supercell, relaxed in a fixed cell and corrected for its strain", "program": "dft", "known_error": "In pure non-magnetic metals, plain r²SCAN missed 22 measured heats of solution by 0.13 eV on average and up to 0.5, 32 changes of volume by 0.6 Å³ and up to 3.8, with transition metals' the worst, and 18 bindings with a vacancy by 0.07 eV and up to 0.2, and all three heats at saturation were 0.3 to 0.7 eV too high; no compound was checked."}, "notes": ["One atom of Sr took the place of one of Ir or Si in a supercell of 64 atoms that repeats every 10.5 Å, and the atoms were relaxed in the fixed cell. Each of three unlike sites was calculated.", "An element's sites are numbered in the order in which the structure lists them.", "The values leave out spin–orbit coupling."], "structure": {"cell": {"a": 5.244, "c": 7.978}, "sites": [["Ir", "4a", 0, 0, 0.25], ["Ir", "8h", 0.184, 0.684, 0], ["Si", "4b", 0, 0.5, 0.25]], "relaxed_in": "r²SCAN", "starting_structure": "a calculated one from the Materials Project"}, "values": {"replaces": "Ir", "site": ["Ir", "4a", 0, 0, 0.25], "heat_of_solution_from_its_element_eV": 2.92, "chemical_potential_of_the_replaced_atom_for_that_heat_from_its_element_eV": 0.0, "heat_of_solution_at_saturation_eV": 4.69, "change_of_volume_Å3_per_solute_atom": 13.8}, "ground_state": {"method": "r²SCAN", "program": "dft", "energy_above_hull_meV_per_atom": 29, "magnetic_order": "none"}, "notes_on_the_results": {"notes": ["Its heat of solution on Ir1 is 2.92 eV, counted from fcc Sr (space group Fm-3m, ferromagnetic in r²SCAN, unlike the real metal; the moments lower that metal by about 8 meV per Sr atom). By these energies the host lies above a mixture of other phases, and so can't grow in equilibrium. The conditions that those would set stand in for its growth, with a chemical potential, counted from the element at 0 K, of 0.00 eV for Ir. The heat would be 4.15 eV on Ir2 and 4.19 eV on Si. At saturation the heat on Ir1 is 4.69 eV, with chemical potentials, counted from the elements at 0 K, of −1.77 eV for Sr and 0.00 eV for Ir, in equilibrium with elemental Ir, solid Ir₃Si₂ (structure by analogy) and solid Sr₂Ir₁₂Si₇ (structure by analogy). That heat depends on how stable solid Ir₃Si₂ and solid Sr₂Ir₁₂Si₇ really are, for which only a predicted structure was used. The higher the heat at saturation, the less dissolves. The host lies 29 meV per atom above its competing phases of other formulas, and is taken as level with them for the chemical potentials, which is a convention: setting them by the host and some of those phases could move a heat by many times that much.", "With the Sr on Ir1, relaxing moves the nearest atoms: 4 Si by 0.22 Å outwards; 8 Ir by 0.09 Å outwards. The Sr stays on the site, and as nearest neighbours has 4 Si at 2.84 Å and 8 Ir at 2.86 Å. By the cell's stress and the host's bulk modulus, each atom of Sr would swell the crystal by 13.8 Å³, or 100% of a mean atom's volume. For the fixed cell's strain, 0.15 eV has been taken off its energy there. For a large misfit, larger cells changed the heats by up to 0.2 eV in our three tests, and may change them by more. This state has no moments, and no run started with one on the solute.", "On Ir2 the Sr would change the volume by +15.5 Å³, and has 9 Ir at 2.72 to 3.00 Å and 4 Si at 2.82 to 3.19 Å. On Si it would change the volume by +15.1 Å³, and has 12 Ir at 2.67 to 3.09 Å.", "No site between the atoms was calculated. Each cell was relaxed again after the Sr had been pushed 0.3 Å off its place, so that no symmetry could hold it. That lowered the cell's energy by 0.08 eV for the lone Sr on Ir2, and the results above are for that form. A lower form may still have been missed. Zero-point motion and the entropy of vibrations are left out."]}, "run_times": {"this_property": ["Choice of a supercell: 4 s on 16 vCPUs (AMD EPYC).", "r²SCAN single point (8 atoms, 1,600 k-points): 16 s on 4 vCPUs (AMD EPYC).", "r²SCAN single point, 2 runs (8 atoms, 1,600 k-points): 17 to 18 s each on 4 vCPUs (AMD EPYC).", "r²SCAN single point, 8 runs (64 atoms): from 38 s (16 k-points, spin-polarised) to 5.9 min (200 k-points) on 16 vCPUs (AMD EPYC), summing to 16 min.", "r²SCAN relaxation in a fixed cell, 10 runs (64 atoms, 16 k-points): from 26 s (5 steps) to 2.2 min (9 steps) on 16 vCPUs (AMD EPYC), summing to 9.7 min.", "Together these used 6.9 vCPU-hours.", "Its runs, timed or not, include those on the perfect crystal, but not any shared ones behind its elements' energies and its competing phases."]}}